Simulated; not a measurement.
{"formula": "AgFeO3", "space_group": "R-3", "property": "band gap", "method": {"name": "HSE06, without phonons or spin–orbit coupling", "program": "dft", "known_error": "In our tests on 44 magnetic insulators of 3d metals, HSE06 missed the measured gap, mostly an edge of absorption, by 0.7 eV on average, and was usually too wide."}, "notes": ["The least direct gap is taken within one spin.", "HSE06's band edges were sought on its k-mesh, at points where the ground state's bands lie at or near their edges, and where its own levels pointed to a narrower gap. So a place that symmetry doesn't fix is usually taken from those bands, and is only rough.", "HSE06 can hold up moments and open a false gap in a compound that is really a metal, as many with one d electron or a mixed valence are.", "Coordinates of k are in the reciprocal axes of the conventional cell.", "The remaining notes are on the crystal's structure and ground state.", "r²SCAN+U can choose the wrong magnetic order, or give one to a crystal that really has none."], "caution": "The crystal's structure or ground state is in some doubt; see the notes after the results.", "structure": {"cell": {"a": 5.177, "c": 14.594}, "sites": [["Ag", "6c", 0, 0, 0.1477], ["Fe", "6c", 0, 0, 0.3473], ["O", "18f", 0.0161, 0.3772, 0.9245]], "relaxed_in": "r²SCAN+U (U = 2.5 eV on Fe)", "starting_structure": "a calculated one from the Open Quantum Materials Database"}, "values": {"band_gap_eV": 0.41, "gap_type": "indirect", "valence_top_at": "near k = (0.32, −0.05, 1.07)", "conduction_bottom_at": "near k = (0.37, −0.21, 1.01)", "least_direct_gap_eV": 0.51, "least_direct_gap_at": "near k = (0.36, −0.17, 1.01)", "sizes_of_the_largest_moments_within_atomic_spheres_μB": {"Fe": 3.84, "Ag": 0.66, "O": 0.18}}, "ground_state": {"method": "r²SCAN+U", "program": "dft", "energy_above_hull_meV_per_atom": 131, "band_gap_eV": 0.0, "magnetic_order": "ferrimagnetic"}, "notes_on_the_results": {"notes": ["At their nearest, the two edges' k-points lie 0.19 Å⁻¹ apart.", "Both edges belong to the majority spin.", "The remaining notes are on the crystal's structure and ground state.", "The gap depends on the magnetic order: on the k-points of the final runs in r²SCAN+U, an order with opposed spins at +14.1 meV per Ag or Fe atom has a gap of about 0.4 eV, where the given order has none.", "The crystal comes out as a metal with its U, which suits insulators: a U favours moments, and an order of charges or orbitals that would open a gap can be missed."]}, "run_times": {"this_property": ["HSE06 single point with band energies, 5 runs (10 atoms, 196 k-points, spin-polarised): from 57 s (bands at 15 k-points) to 1.7 min (bands at 13 k-points) on 16 vCPUs, summing to 6.2 min.", "PBEsol+U single point, 6 runs (10 atoms, 25 k-points, spin-polarised): 5 to 11 s each on 4 vCPUs (AMD EPYC), summing to 51 s.", "PBEsol+U search for the lowest filling of the orbitals (10 atoms, 25 k-points, spin-polarised, light settings): 4 s on 4 vCPUs (AMD EPYC).", "Together these used 1.7 vCPU-hours."]}}